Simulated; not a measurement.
{"formula": "RbBiCu2F8", "space_group": "I422", "property": "electric field gradients and quadrupole couplings", "method": {"name": "r²SCAN+U (U = 3 eV on Cu)", "program": "dft", "known_error": "In our tests on 74 crystals, none a known magnet or with a U, 83 quadrupole couplings lay typically 10% from the measured ones, but small ones can be far off, and in four salts with nearly degenerate d orbitals Fe's Mössbauer splittings were mostly 1.6 to 3 times too large."}, "notes": ["The gradients are for atoms at rest. Vzz is the tensor's principal value of largest size. A coupling is the size of eQVzz/h, for the isotope's tabulated quadrupole moment Q (Stone, IAEA, INDC(NDS)-0833, 2021, and for Bi arXiv:2503.19488). The gradients are calculated with harder PAW data than usual, which can change the gradients at elements other than Bi by about a tenth.", "Spin–orbit coupling is left out, which can move the gradients at and beside Bi. In our tests it moved some heavy elements' by next to nothing, and Bi's in Bi₂Se₃ by over half.", "The gradients are those of the magnetic state, whose order, uneven filling of the orbitals or slight distortion can give a site a gradient or an asymmetry that the structure's symmetry forbids. Where it makes a site's atoms differ, the largest is given. An NQR line leaves out the hyperfine field of that order, which would split it.", "The remaining notes are on the crystal's structure and ground state.", "In our tests on five chlorides and bromides, the gap in r²SCAN with a U was up to 1.5 eV too narrow. We have tested no fluoride, whose gap may be several eV too narrow.", "With spin–orbit coupling a gap in r²SCAN+U is usually too narrow, so it needn't be nearer the real one than the gap without.", "r²SCAN+U can choose the wrong magnetic order, or give one to a crystal that really has none.", "Where Cu is beyond divalent, the gap and the moments can be false: r²SCAN with a U gave both to LaCuO₃, whose films are paramagnetic metals (Wang et al., arXiv:2504.07369, 2025)."], "caution": "The crystal's structure or ground state is in some doubt; see the notes after the results.", "values": {"sites": {"Rb": {"Vzz_1e21_V_per_m2": 5.73, "asymmetry": 0.0, "isotope": "87Rb", "quadrupole_coupling_size_MHz": 18.5, "highest_NQR_line_MHz": 9.24}, "Bi": {"Vzz_1e21_V_per_m2": 2.69, "asymmetry": 0.0, "Vzz_axis": "along c", "isotope": "209Bi", "quadrupole_coupling_size_MHz": 27.4, "highest_NQR_line_MHz": 4.57}, "Cu": {"Vzz_1e21_V_per_m2": -16.0, "asymmetry": 0.06, "isotope": "63Cu", "quadrupole_coupling_size_MHz": 84.9, "highest_NQR_line_MHz": 42.5}, "F": {"Vzz_1e21_V_per_m2": 10.3, "asymmetry": 0.34}}}, "structure": {"cell": {"a": 5.863, "c": 10.441}, "sites": [["Rb", "2a", 0, 0, 0], ["Bi", "2b", 0, 0, 0.5], ["Cu", "4d", 0, 0.5, 0.25], ["F", "16k", 0.1346, 0.3069, 0.626]], "relaxed_in": "r²SCAN+U (U = 3 eV on Cu)", "starting_structure": "a calculated one, made by putting other elements into a structure from the Materials Project or the Crystallography Open Database and relaxing it with the learned potential PET-OMat"}, "ground_state": {"method": "r²SCAN+U", "program": "dft", "energy_above_hull_meV_per_atom": 33, "magnetic_order": "antiferromagnetic"}, "notes_on_the_results": {"notes": ["By Löwdin's projections, Bi's p orbital along the axis of Vzz holds 0.40 electrons, and the two across it 0.40 each on average. These counts move charge from anions to cations, so they compare only between sites with like neighbours, and to about 0.03 electron. In our tests an imbalance of under 0.2 electron followed the gradient poorly.", "The remaining notes are on the crystal's structure and ground state.", "The electrons with a U may settle in several states, and this is the lowest that a search found in this cell."]}, "run_times": {"this_property": ["r²SCAN+U single point with electric field gradients (24 atoms, 128 k-points, spin-polarised, 800 eV cutoff): 49 s on 16 vCPUs (Intel Xeon).", "r²SCAN+U single point (24 atoms, 128 k-points, spin-polarised): 85 s on 16 vCPUs (Intel Xeon).", "Together these used 36 vCPU-minutes."]}}